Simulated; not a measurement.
{"property": "hyperfine couplings of a paramagnetic defect, as ESR and ENDOR would see them", "host": "4H-SiC", "formula": "SiC", "defect": "O on a site of C next to an interstitial O", "symbol": "O_C–O_i", "charge": 1, "spin_S": "1/2", "lies_on": "the hexagonal site of C", "method": "Every coupling is calculated by DFT, and not measured, in the plane-wave PAW program VASP 6.6.1 (a patched build), with the tensors as in Szász, Hornos, Marsman and Gali (Phys. Rev. B 88, 075202). Each is under its method's name: the screened hybrid HSE06; DD-PBE0, an unscreened hybrid with a share of 1/ε∞ = 0.151 of exact exchange (with ε∞ from r²SCAN in our DFT code); the meta-GGA r²SCAN; or the GGA PBEsol. With less exact exchange a trapped carrier tends to spread further. The cell has 160 sites, on r²SCAN's lattice from our DFT code, with the Γ point alone, a cutoff of 400 eV and the PAW files C, O and Si_GW. The starting structure and the spin came from an earlier search over sites, shapes and spins, in r²SCAN and HSE06 in our DFT code. HSE06 relaxed it at that spin, aiming at forces under 0.05 eV/Å. Each method was then made self-consistent at that one structure and spin, from HSE06's orbitals. To show the one k-point's error, which is probably smaller in the hybrids, PBEsol was also run on a 2×2×2 Monkhorst–Pack mesh. The contact term includes VASP's perturbative term for the core's polarisation at C and O, which VASP finds with a GGA's potential in every method. It leaves out the frozen core's polarisation at Si. The calculation is scalar-relativistic, with no spin–orbit coupling, and so has no g shift and no orbital term. It has no vibrations either. Nuclear spins, moments and abundances are from EasySpin's table, after Stone (IAEA INDC(NDS)-0658 and 0650).", "lab_check": "For nuclei other than transition-metal guests' own, the method passed its check against 73 measured couplings of 45 centres: HSE06's median error in a coupling's size was 7%, with 65 within 30%. DD-PBE0's was 7%, r²SCAN's 10% and PBEsol's 19%. HSE06's median error in 16 measured quadrupole couplings' sizes was 8%, and 58 of 71 centres had the point group of their source's model. Signs weren't checked, and many of the measured values were read from abstracts or from others' tables. Another 8 measured centres have no finished calculation.", "known_error": "In tests in HSE06 on a few centres, the largest coupling of the atom with the most spin changed by up to 7% in a cell twice as large (5 centres, in SiC, AlN, Si₃N₄ and HfO₂), by up to 3% with a higher cutoff and finer grids (9 centres), and by under 1% when relaxed further (10). In the first two of those tests, weaker couplings changed by up to 11% and 6%. All of those were at the Γ point. For five more centres in smaller cells of InGaZnO₄, In₂O₃ and ZnO, three of them at a mean-value point, the higher cutoff and finer grids changed none by over 4%. In narrower gaps the spin reaches further, and the errors are larger: for Se⁺ in Si, in PBEsol, 512 sites on a mesh changed the nearest Si's coupling by about 20%, and a weaker one by over a factor of two. Each PAW file was tested on a few small radicals or free ions, against all-electron X2C in PySCF in the same functional, with the coupling's operator by our own code. Each isotope below has VASP's error in a for the worst test with s-like spin, and for the worst with pure p or d spin, whose a comes from polarisation alone, where there was such a test. Those errors are percentages of the all-electron HSE06 value, and a positive one lies on the side away from zero. With p or d spin, much of r²SCAN's and PBEsol's difference from HSE06 in a is this error in the core's treatment, so b and the atoms' spins compare the functionals more fairly. The field gradients weren't tested in that way. Quadrupole couplings of B, Zn, Ga, Ge and In may be somewhat off. Searching 61 defects again, with three times the random moves, found a lower state at 7 of their 183 stable charges (4%).", "definitions": "Couplings are for H = S·A·I, with the state's whole spin S, and include the sign of the isotope's magnetic moment. The isotropic part a is the contact term. The axial part b is half of the dipolar principal value of largest size, so an axial tensor has a + 2b along its axis and a − b across it. At g = 2, 28.0 MHz splits a line by 1 mT. Vzz is the electric field gradient's principal value of largest size, and η is |Vxx − Vyy|/|Vzz|. In the methods other than HSE06, b and Vzz are from the principal values whose axes lie nearest to HSE06's. An atom's spin is the net spin, in electrons, of all the space that is nearer to it than to any other atom, so a vacancy's is shared among its neighbours. The parts by angular momentum are those within its PAW sphere, which misses much of a diffuse orbital and can take in some of a neighbour's. Places are in Å from the defect's middle. They and the axes are in the Cartesian frame of the primitive cell below. A small v is a vacancy.", "notes": ["In the search this charge was never the lowest, at any Fermi level in the gap, so it would be seen only out of equilibrium, as after light or irradiation."], "structure_in_HSE06": {"in_words": "One O lies 0.70 Å from a 4-fold site of C, with 3 Si at 1.75 to 1.80 Å. One O lies between the sites, with 1 C at 1.43 Å and 1 Si at 1.59 Å. Those two atoms are 2.31 Å apart. Of the host's other atoms, these have drawn apart: Si–C from 1.89 to 2.69 Å.", "atoms_as_element_x_y_z_spin": ["O 0.01 0.89 0.74 0.09", "O -0.01 -0.89 -0.74 0.03", "C 0.00 -1.91 -1.73 0.00", "Si 0.01 0.68 -1.00 0.01", "Si 1.60 1.23 1.48 0.03", "Si -1.59 1.21 1.48 0.03", "Si 1.59 -2.62 -1.08 0.00", "Si -1.59 -2.63 -1.09 0.00", "Si -0.01 -1.76 1.48 0.47", "C -1.57 2.94 0.83 0.00", "C 1.58 2.96 0.83 0.00"]}, "spin_on_all_atoms_by_element": {"HSE06": {"C": 0.21, "O": 0.12, "Si": 0.68}, "DD-PBE0": {"C": 0.21, "O": 0.11, "Si": 0.67}, "r²SCAN": {"C": 0.2, "O": 0.12, "Si": 0.68}, "PBEsol": {"C": 0.24, "O": 0.11, "Si": 0.65}, "PBEsol on the mesh": {"C": 0.24, "O": 0.11, "Si": 0.66}}, "isotopes": {"¹⁷O": {"I": "5/2", "γ/2π_MHz/T": -5.774, "Q_barn": -0.0256, "natural_abundance_percent": 0.038, "tests_on_radicals": {"with s-like spin": {"all_electron_a_in_HSE06_MHz": -275, "VASP's_error_percent": {"HSE06": 3, "r²SCAN": 15, "PBEsol": 6}}, "with pure p spin": {"all_electron_a_in_HSE06_MHz": -58.8, "VASP's_error_percent": {"HSE06": 5, "r²SCAN": 69, "PBEsol": 19}}, "VASP's_error_in_b_in_HSE06_percent": 2}}, "²⁹Si": {"I": "1/2", "γ/2π_MHz/T": -8.465, "natural_abundance_percent": 4.6832, "tests_on_radicals": {"with s-like spin": {"all_electron_a_in_HSE06_MHz": -416, "VASP's_error_percent": {"HSE06": 1, "r²SCAN": -5, "PBEsol": 2}}, "with pure p spin": {"all_electron_a_in_HSE06_MHz": -145, "VASP's_error_percent": {"HSE06": 3, "r²SCAN": -15, "PBEsol": 8}}, "VASP's_error_in_b_in_HSE06_percent": -1}}, "¹³C": {"I": "1/2", "γ/2π_MHz/T": 10.708, "natural_abundance_percent": 1.07, "tests_on_radicals": {"with s-like spin": {"all_electron_a_in_HSE06_MHz": 288, "VASP's_error_percent": {"HSE06": 1, "r²SCAN": 9, "PBEsol": 5}}, "with pure p spin": {"all_electron_a_in_HSE06_MHz": 83.2, "VASP's_error_percent": {"HSE06": 5, "r²SCAN": 40, "PBEsol": 19}}, "VASP's_error_in_b_in_HSE06_percent": 3}}}, "about_the_shells": "No symmetry was imposed on the runs. The approximate point group has those of the crystal's operations that keep the nearby atoms within 0.07 Å (0.2 Å in a flexible network, if its bonds match), and the main spins and their couplings within 15%, in HSE06 or on a mesh if one was run. Spins and tensors are averaged over it, since the supercell and its k-point often have less symmetry than the defect. Where they split like nuclei by more than that, the group found is too low. A shell is the nuclei of one element that lie about as far from the defect's middle and whose principal values match within about 5% of the largest, by symmetry or by chance. Its values are their mean, and its place, neighbours and axis are those of one of them. Only the defect's own atoms, those with the most spin and the most strongly coupled are given, and none that lies nearly as close to the defect's image in the next cell. The values are for one frozen structure, whose spin can be gathered on fewer atoms than ESR finds. A real centre that hops or tunnels between like distortions shows their average, and one on another of the host's sites may differ.", "approximate_point_group": "Cs", "shells": [{"nucleus": "¹⁷O", "count": 1, "role": "the defect's own", "place_Å": "0.01 0.89 0.74", "from_the_nearest_atom_with_the_most_spin_Å": 2.75, "neighbours": "3 Si at 1.75 to 1.80 Å", "spin_on_each_atom": {"HSE06": 0.087, "DD-PBE0": 0.085, "r²SCAN": 0.086, "PBEsol": 0.08, "PBEsol on the mesh": 0.08}, "spin_in_its_sphere_in_HSE06": {"s": 0.012, "p": 0.029}, "isotropic_a_MHz": {"HSE06": -112, "DD-PBE0": -114, "r²SCAN": -115, "PBEsol": -118, "PBEsol on the mesh": -107}, "core's_part_of_a_in_HSE06_MHz": 3.36, "axial_b_MHz": {"HSE06": -6.77, "DD-PBE0": -6.53, "r²SCAN": -7.1, "PBEsol": -5.79, "PBEsol on the mesh": -6.24}, "principal_values_in_HSE06_MHz": [-126, -106, -105], "axis_of_b_in_HSE06": "0.00 0.90 -0.43", "quadrupole_coupling_eQVzz/h_MHz": {"HSE06": 6.98, "DD-PBE0": 6.83, "r²SCAN": 6.91, "PBEsol": 6.37, "PBEsol on the mesh": 6.35}, "η_in_HSE06": 0.12}, {"nucleus": "¹⁷O", "count": 1, "role": "the defect's own", "place_Å": "-0.01 -0.89 -0.74", "from_the_nearest_atom_with_the_most_spin_Å": 2.39, "neighbours": "1 C at 1.43 Å and 1 Si at 1.59 Å", "spin_on_each_atom": {"HSE06": 0.029, "DD-PBE0": 0.029, "r²SCAN": 0.029, "PBEsol": 0.028, "PBEsol on the mesh": 0.026}, "spin_in_its_sphere_in_HSE06": {"s": 0.004, "p": 0.014}, "isotropic_a_MHz": {"HSE06": -33.3, "DD-PBE0": -32.0, "r²SCAN": -36.5, "PBEsol": -27.8, "PBEsol on the mesh": -25.5}, "core's_part_of_a_in_HSE06_MHz": 2.06, "axial_b_MHz": {"HSE06": -3.35, "DD-PBE0": -3.35, "r²SCAN": -3.54, "PBEsol": -3.29, "PBEsol on the mesh": -3.08}, "principal_values_in_HSE06_MHz": [-40.0, -30.0, -29.9], "axis_of_b_in_HSE06": "0.00 -0.41 0.91", "quadrupole_coupling_eQVzz/h_MHz": {"HSE06": -8.31, "DD-PBE0": -8.22, "r²SCAN": -8.24, "PBEsol": -7.87, "PBEsol on the mesh": -7.94}, "η_in_HSE06": 0.42}, {"nucleus": "²⁹Si", "count": 1, "role": "the one with the most spin in HSE06", "place_Å": "-0.01 -1.76 1.48", "neighbours": "3 C at 1.87 to 1.89 Å", "spin_on_each_atom": {"HSE06": 0.47, "DD-PBE0": 0.452, "r²SCAN": 0.477, "PBEsol": 0.393, "PBEsol on the mesh": 0.393}, "spin_in_its_sphere_in_HSE06": {"s": 0.054, "p": 0.183, "d": 0.004}, "isotropic_a_MHz": {"HSE06": -472, "DD-PBE0": -441, "r²SCAN": -524, "PBEsol": -371, "PBEsol on the mesh": -364}, "axial_b_MHz": {"HSE06": -60.8, "DD-PBE0": -58.6, "r²SCAN": -60.9, "PBEsol": -51.3, "PBEsol on the mesh": -51.5}, "principal_values_in_HSE06_MHz": [-594, -413, -409], "axis_of_b_in_HSE06": "0.00 0.96 -0.27"}, {"nucleus": "¹³C", "count": 1, "place_Å": "0.00 -1.63 3.36", "from_the_nearest_atom_with_the_most_spin_Å": 1.89, "neighbours": "4 Si at 1.87 to 1.89 Å", "spin_on_each_atom": {"HSE06": 0.068, "DD-PBE0": 0.067, "r²SCAN": 0.065, "PBEsol": 0.066, "PBEsol on the mesh": 0.064}, "spin_in_its_sphere_in_HSE06": {"s": 0.005, "p": 0.023}, "isotropic_a_MHz": {"HSE06": 35.4, "DD-PBE0": 32.9, "r²SCAN": 40.9, "PBEsol": 27.0, "PBEsol on the mesh": 26.0}, "core's_part_of_a_in_HSE06_MHz": -4.29, "axial_b_MHz": {"HSE06": 5.51, "DD-PBE0": 5.49, "r²SCAN": 5.62, "PBEsol": 5.26, "PBEsol on the mesh": 5.01}, "principal_values_in_HSE06_MHz": [46.4, 30.2, 29.6], "axis_of_b_in_HSE06": "0.00 -0.47 0.88"}, {"nucleus": "²⁹Si", "count": 1, "place_Å": "0.00 -3.39 3.98", "from_the_nearest_atom_with_the_most_spin_Å": 2.98, "neighbours": "4 C at 1.87 to 1.89 Å", "spin_on_each_atom": {"HSE06": 0.03, "DD-PBE0": 0.03, "r²SCAN": 0.029, "PBEsol": 0.03, "PBEsol on the mesh": 0.031}, "spin_in_its_sphere_in_HSE06": {"s": 0.003, "p": 0.006, "d": 0.006}, "isotropic_a_MHz": {"HSE06": -30.1, "DD-PBE0": -28.6, "r²SCAN": -31.3, "PBEsol": -23.8, "PBEsol on the mesh": -27.2}, "axial_b_MHz": {"HSE06": -2.99, "DD-PBE0": -2.9, "r²SCAN": -3.15, "PBEsol": -2.57, "PBEsol on the mesh": -2.55}, "principal_values_in_HSE06_MHz": [-36.1, -27.9, -26.4], "axis_of_b_in_HSE06": "0.00 0.99 0.11"}, {"nucleus": "²⁹Si", "count": 2, "place_Å": "-1.55 -4.30 1.45", "from_the_nearest_atom_with_the_most_spin_Å": 2.97, "neighbours": "4 C at 1.86 to 1.89 Å", "spin_on_each_atom": {"HSE06": 0.017, "DD-PBE0": 0.017, "r²SCAN": 0.016, "PBEsol": 0.018, "PBEsol on the mesh": 0.017}, "spin_in_its_sphere_in_HSE06": {"s": 0.003, "p": 0.003, "d": 0.004}, "isotropic_a_MHz": {"HSE06": -26.9, "DD-PBE0": -26.9, "r²SCAN": -27.7, "PBEsol": -26.7, "PBEsol on the mesh": -20.6}, "axial_b_MHz": {"HSE06": -1.41, "DD-PBE0": -1.36, "r²SCAN": -1.48, "PBEsol": -1.15, "PBEsol on the mesh": -1.15}, "principal_values_in_HSE06_MHz": [-29.7, -25.8, -25.2], "axis_of_b_in_HSE06": "-0.36 0.72 -0.60"}, {"nucleus": "²⁹Si", "count": 2, "place_Å": "-3.05 -1.60 1.44", "from_the_nearest_atom_with_the_most_spin_Å": 3.05, "neighbours": "4 C at 1.88 to 1.90 Å", "spin_on_each_atom": {"HSE06": 0.009, "DD-PBE0": 0.009, "r²SCAN": 0.008, "PBEsol": 0.01, "PBEsol on the mesh": 0.01}, "spin_in_its_sphere_in_HSE06": {"s": 0.002, "p": 0.002}, "isotropic_a_MHz": {"HSE06": -19.9, "DD-PBE0": -20.6, "r²SCAN": -21.7, "PBEsol": -22.9, "PBEsol on the mesh": -20.1}, "axial_b_MHz": {"HSE06": -0.78, "DD-PBE0": -0.79, "r²SCAN": -0.83, "PBEsol": -0.79, "PBEsol on the mesh": -0.85}, "principal_values_in_HSE06_MHz": [-21.5, -19.4, -18.8], "axis_of_b_in_HSE06": "-0.62 -0.08 0.78"}, {"nucleus": "¹³C", "count": 1, "place_Å": "0.00 -3.37 5.88", "from_the_nearest_atom_with_the_most_spin_Å": 4.68, "neighbours": "4 Si at 1.87 to 1.89 Å", "spin_on_each_atom": {"HSE06": 0.018, "DD-PBE0": 0.018, "r²SCAN": 0.019, "PBEsol": 0.019, "PBEsol on the mesh": 0.019}, "spin_in_its_sphere_in_HSE06": {"s": 0.003, "p": 0.009}, "isotropic_a_MHz": {"HSE06": 17.8, "DD-PBE0": 18.0, "r²SCAN": 19.5, "PBEsol": 18.9, "PBEsol on the mesh": 18.2}, "core's_part_of_a_in_HSE06_MHz": -1.38, "axial_b_MHz": {"HSE06": 1.68, "DD-PBE0": 1.7, "r²SCAN": 1.72, "PBEsol": 1.73, "PBEsol on the mesh": 1.69}, "principal_values_in_HSE06_MHz": [21.2, 16.2, 16.0], "axis_of_b_in_HSE06": "0.00 -0.31 0.95"}], "agreement_between_methods": {"about": "Each is against HSE06. The overlap is 1 − Σ|s − s′|/Σ(|s| + |s′|) over all atoms, and is 1 where their spins are the same. The counts and the mean are over the shells above that have a principal value of 5 MHz or more in HSE06, and the mean is of the changes' sizes, in the principal value whose axis lies nearest to that of HSE06's largest.", "DD-PBE0": {"overlap_of_the_atoms'_spins": 0.98, "shells_with_the_same_sign_of_a": "8 of 8", "same_strongest_shell": true, "mean_change_in_the_largest_principal_value_percent": 3}, "r²SCAN": {"overlap_of_the_atoms'_spins": 0.98, "shells_with_the_same_sign_of_a": "8 of 8", "same_strongest_shell": true, "mean_change_in_the_largest_principal_value_percent": 7}, "PBEsol": {"overlap_of_the_atoms'_spins": 0.91, "shells_with_the_same_sign_of_a": "8 of 8", "same_strongest_shell": true, "mean_change_in_the_largest_principal_value_percent": 12}}, "host_crystal": {"space_group": "P6_3mc", "primitive_cell_Å": ["3.0779 0.0000 0.0000", "-1.5390 2.6655 0.0000", "0.0000 0.0000 10.0772"], "supercell_matrix": [[0, 4, 0], [2, -1, -1], [-5, -2, 0]], "nearest_image_Å": 12.3}, "run_times": ["a rough start in PBEsol or PBEsol+U, an HSE06 relaxation, and the couplings in HSE06 and then in the three other methods, and in PBEsol on a mesh, in VASP (161 atoms): 4,975 s on 16 vCPUs (AMD EPYC)."]}